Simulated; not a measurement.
{"formula": "Li4Mn3HfS8", "space_group": "R-3m", "property": "band gap", "method": {"name": "HSE06, without phonons or spin–orbit coupling", "program": "dft", "known_error": "In our tests HSE06 left no gap in two magnets that are measured to have one of about 1 eV or more."}, "notes": ["The calculation keeps the crystal's symmetry, so it could miss a gap that needs orbitals or charges to order, or atoms to pair.", "The remaining notes are on the crystal's structure and ground state.", "Without a U, r²SCAN can turn an insulating sulfide or selenide with moments into a metal, as r²SCAN did GaV₄S₈ in our tests, though most such metals had no gap in HSE06 either.", "r²SCAN can give a metal moments that are too large, or that the real one lacks, and can choose the wrong order."], "caution": "The crystal's structure or ground state is in some doubt; see the notes after the results.", "structure": {"cell": {"a": 7.205, "c": 18.143}, "sites": [["Li", "3a", 0, 0, 0], ["Li", "9e", 0.5, 0, 0], ["Mn", "9d", 0.5, 0, 0.5], ["Hf", "3b", 0, 0, 0.5], ["S", "6c", 0, 0, 0.2391], ["S", "18h", 0.1668, 0.8332, 0.0867]], "relaxed_in": "r²SCAN", "starting_structure": "a calculated one from the Alexandria database"}, "values": {"band_gap_eV": 0.0}, "ground_state": {"method": "r²SCAN", "program": "dft", "energy_above_hull_meV_per_atom": 28, "band_gap_eV": 0.0, "band_gap_with_spin_orbit_eV": 0.0, "magnetic_order": "ferrimagnetic", "kind_of_order_is_decided_in_this_method": false}, "notes_on_the_results": {"notes": ["It isn't counted as a half-metal in HSE06: the majority spin has a gap of 0.62 eV, but the Fermi level lies at or beyond its upper edge.", "The remaining notes are on the crystal's structure and ground state.", "The magnetic order is undecided, since most of the net moment is that of Mn spins, alone or in chains or layers, on which the other spins' couplings largely cancel, and no order was obtained that differs only in that these alternate.", "In its magnetic order, a distortion strains the crystal by up to 1.6% and shifts atoms by up to 0.10 Å, which is averaged out in the structure that is given.", "The ground state's Fermi level lies about 0.5 eV below a gap of about 0.5 eV, with 2 holes between them for every 16 atoms."]}, "run_times": {"this_property": ["HSE06 single point with band energies, 2 runs (16 atoms, 60 k-points, bands at 7 k-points, spin-polarised): 74 to 77 s each on 16 vCPUs (Intel Xeon).", "PBEsol+U single point, 2 runs (16 atoms, 2×2×2 k-mesh, spin-polarised): 9 to 12 s each on 4 vCPUs (Intel Xeon).", "PBEsol+U search for the lowest filling of the orbitals (16 atoms, 2×2×2 k-mesh, spin-polarised, light settings): 21 s on 4 vCPUs (Intel Xeon).", "Together these used 43 vCPU-minutes."]}}